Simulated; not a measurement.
{"formula": "SnO", "space_group": "P4/nmm", "property": "a dopant's or impurity's charge states, levels and formation energy", "of": {"defect": "interstitial Mg"}, "series": ["Guests between the atoms in SnO (P4/nmm)", "Mg between the atoms in different crystals"], "results": {"r²SCAN+rVV10": {"method": {"name": "r²SCAN+rVV10 supercell at one k-point, searched from several starting structures in PBEsol, corrected for its size, and set against HSE06's band edges, with the energies of the states that are stable or nearly so from a larger supercell of 100 atoms at four k-points", "program": "VASP 6.6.1 for the supercells and the alignment of the band edges, and our DFT code for the host's permittivities, gap in HSE06 and competing phases, with our own scripts for the search, the relaxations and the size correction", "known_error": "As it's run here, against 10 measured levels of interstitials (all in Si or Ge), this method was 0.08 eV off on average, or 7% of the gap (18% at worst), where guessing mid-gap is 27% off. Any that it didn't find in the gap (2) count as at its edge. That passed our mark. For impurities of all sorts it missed our pass mark in Ge, since it lacked over a fifth of the levels and it often mistook the change from one guest to another: 29 levels were 24% of the gap off on average, and mostly too high. The tests of the method as it's run here weren't blind: the calculation, and our rules for which values count, were refined after results on those cases had been seen, though nothing was fitted to them. Formation energies were checked only for 8 interstitial 3d metals in Si, and were 0.43 eV (16%) from measured ones on average, and mostly too low.", "formation_energies": "They are VASP's, all raised by 0.01 eV, which is our DFT code's difference from it on single points at a charge of +2, each with its own elements. That is because VASP's PAW files here are lighter."}, "values": {"host_band_gap_in_HSE06_eV": 0.27, "stable_charges": [2, 1, 0], "further_charges_may_be_stable": true, "transition_levels": [{"charges": "+2/+1", "above_valence_band_eV": 0.14, "below_conduction_band_eV": 0.14}, {"charges": "+1/0", "above_valence_band_eV": null, "below_conduction_band_eV": null}], "formation_energy_with_fermi_level_at_valence_band_top_eV": {"+2": 3.71, "+1": 3.85, "0": null}, "formation_energy_with_fermi_level_in_mid_gap_eV": 3.99, "growth_for_these_energies": {"favours_the_defect": "most", "chemical_potentials_from_elements_at_0_K_eV": {"Mg": -3.13}, "in_equilibrium_with": ["the phases into which the crystal would decompose, in its place", "elemental Sn", "solid SnO₂ from the Materials Project", "solid Mg₂SnO₄ from Alexandria"]}, "unpaired_electrons": {"+2": 0, "+1": 1}}, "bader_charges": {"method": "Bader's partition of r²SCAN+rVV10's density in our DFT code, on VASP's structures and spins, in units of e. They are usually much smaller than formal charges.", "by_the_cell's_charge": {"+2": {"guest": 1.71, "nearest_neighbours": [{"element": "O", "count": 4, "mean_charge": -1.39, "in_the_perfect_crystal": -1.33}]}, "+1": {"guest": 1.71, "nearest_neighbours": [{"element": "O", "count": 4, "mean_charge": -1.41, "in_the_perfect_crystal": -1.33}]}}}, "second_code": {"method": "Our DFT code repeated the stable states in r²SCAN+rVV10 as single points on VASP's structures and spins, with its own PAW files and its own energies of the elements. It then searched each for a lower electronic state, with the spin free and the atoms held. The structures, the band edges, any change in a larger supercell and any hydrogen-like estimate are taken from the first calculation, so those aren't checked.", "levels_above_valence_band": {"(+2/+1)": {"VASP_eV": 0.14, "dft_eV": 0.16, "difference_as_percent_of_the_gap": 6.6}}, "formation_energy_from_the_elements_in_mid_gap": {"VASP_eV": 0.85, "dft_eV": 0.86, "difference_as_percent": 0.7}, "search_by_charge": {"+2": "It found no state more than 0.05 eV lower.", "+1": "It found no state more than 0.05 eV lower."}}}, "HSE06": {"method": {"name": "HSE06 supercell at one k-point, with the atoms relaxed from where r²SCAN+rVV10 left them after a search in PBEsol, and corrected for its size, with r²SCAN+rVV10's changes of energy in a larger supercell of 100 atoms at four k-points", "program": "Our DFT code, after the semilocal runs in VASP 6.6.1, with our own scripts for the search, the relaxations and the size correction", "known_error": "As it's run here, against 9 measured levels of interstitials (all in Si or Ge), this method was 0.13 eV off on average, or 12% of the gap (28% at worst), where guessing mid-gap is 26% off. Any that it didn't find in the gap (2) count as at its edge. That missed our pass mark, since it lacked over a fifth of the levels. It gave no value for 1 more. For impurities of all sorts it missed our pass mark in Ge, since it lacked over a fifth of the levels and it often mistook the change from one guest to another: 30 levels were 24% of the gap off on average, and mostly too high. The tests of the method as it's run here weren't blind: the calculation, and our rules for which values count, were refined after results on those cases had been seen, though nothing was fitted to them."}, "values": {"host_band_gap_eV": 0.33, "stable_charges": [2, 1, 0], "further_charges_may_be_stable": true, "transition_levels": [{"charges": "+2/+1", "above_valence_band_eV": 0.23, "below_conduction_band_eV": 0.1}, {"charges": "+1/0", "above_valence_band_eV": 0.31, "below_conduction_band_eV": 0.03, "doubt": "One of its states may have a widely spread carrier, so it is less sure"}]}}, "DD-RSH-CAM": {"method": {"name": "DD-RSH-CAM supercell at one k-point, with the atoms relaxed from where r²SCAN+rVV10 left them after a search in PBEsol, and corrected for its size, with r²SCAN+rVV10's changes of energy in a larger supercell of 100 atoms at four k-points", "program": "Our DFT code, after the semilocal runs in VASP 6.6.1, with our own scripts for the search, the relaxations and the size correction", "known_error": "As it's run here, against 9 measured levels of interstitials (all in Si or Ge), this method was 0.23 eV off on average, or 20% of the gap (54% at worst), and mostly too high, where guessing mid-gap is 26% off. Any that it didn't find in the gap (2) count as at its edge. That missed our pass mark, since it lacked over a fifth of the levels. It gave no value for 1 more. For impurities of all sorts it missed our pass mark in Ge, since it lacked over a fifth of the levels and it often mistook the change from one guest to another: 30 levels were 23% of the gap off on average, and mostly too high. The tests of the method as it's run here weren't blind: the calculation, and our rules for which values count, were refined after results on those cases had been seen, though nothing was fitted to them."}, "values": {"host_band_gap_eV": 0.56, "stable_charges": [2, 1, 0], "further_charges_may_be_stable": true, "transition_levels": [{"charges": "+2/+1", "above_valence_band_eV": 0.28, "below_conduction_band_eV": 0.28}, {"charges": "+1/0", "above_valence_band_eV": 0.42, "below_conduction_band_eV": 0.14, "doubt": "One of its states may have a widely spread carrier, so it is less sure"}]}}}, "agreement": "The functionals r²SCAN+rVV10, HSE06 and DD-RSH-CAM agree that this defect can turn positive (a donor level), and that it is stable at a charge of +2, +1 and 0. A level counts here however deep it is, and needn't dope the crystal. Further charges may be stable in each. Of the levels that can be compared, (+2/+1) differs most: r²SCAN+rVV10, HSE06 and DD-RSH-CAM put it 52%, 70% and 50% of the way up their gaps, and differ by 20% of the gap. Levels that aren't settled in r²SCAN+rVV10 are left out of this comparison, and may differ more. These results aren't independent: the hybrids start from r²SCAN+rVV10's structures and spins, or from each other's, and try no other charge, and r²SCAN+rVV10 takes HSE06's band edges.", "formation_energy_from_the_elements_in_mid_gap": {"about": "The guest comes from its element at 0 K, and any atom that it replaces returns to its own, so no compound limits their chemical potentials. The Fermi level is in the middle of HSE06's gap, and each method has its own lowest charge there. The elements have r²SCAN's structures and magnetic orders in each method, but for weak moments and moves worth under 0.05 eV, and any change that r²SCAN found in a larger supercell is added in each. Unless it's noted otherwise, the r²SCAN and rev-vdW-DF2 values are VASP's, shifted by our DFT code's difference from it on single points in r²SCAN. The HSE06 value comes from the same code and supercells as its levels, with no dispersion forces. The rev-vdW-DF2 value comes from single points in VASP on r²SCAN's structures and spins, at each charge within 0.5 eV of the lowest in r²SCAN. HSE06's and rev-vdW-DF2's formation energies haven't been checked against measurements.", "r²SCAN+rVV10": {"program": "VASP, shifted towards our DFT code", "charge": 2, "energy_eV": 0.86}, "HSE06": {"program": "our DFT code", "charge": 2, "energy_eV": 1.07, "by_charge_with_fermi_level_at_valence_band_top_eV": {"+2": 0.74, "+1": 0.97, "0": 1.27}}, "rev-vdW-DF2": {"program": "VASP, shifted towards our DFT code", "charge": 2, "energy_eV": 1.13}, "agreement": {"on_the_sign": "they agree", "spread_eV": 0.27, "spread_as_percent_of_the_mean_size": 26}}, "explaining_quantities": {"about": "These are for the first supercell, and the charges that came out stable, except those whose energy is only an estimate. Each functional relaxes from the last one's structure, and stops once it's predicted to gain under 8 meV more (16 in r²SCAN, after its first step), so distances may be a few hundredths of an Å off its own minimum, or still the last one's. One k-point can split bonds that should be equal, by as much as 6% for a soft centre in a narrow gap, and so a splitting of that size doesn't show a real distortion. A guest's move off its site may be false too. Orbitals are Kohn–Sham ones at the supercell's one k-point, which misses the band edges, and count from that functional's own valence-band top with no correction for the cell's charge, so they aren't transition levels. The nearest atoms needn't all be bonded.", "host_band_edges_on_r²SCAN+rVV10's_structure_with_the_mean_potentials_aligned": {"r²SCAN+rVV10": {"valence_band_top_eV": 0.0, "conduction_band_bottom_eV": 0.03}, "HSE06": {"valence_band_top_eV": -0.16, "conduction_band_bottom_eV": 0.11}}, "host_static_permittivity_in_r²SCAN_principal_values": [12.6, 22.2, 22.2], "r²SCAN+rVV10": {"moments_and_shares": "within VASP's atomic spheres", "by_charge": {"+2": {"nearest_atoms_Å": {"O": [1.97, 1.98, 2.06, 2.1]}, "largest_move_of_a_host_atom_Å": 0.89, "the_cell's_moment_μB": 0, "highest_filled_orbital": {"eV": -0.3, "percent_on_the_guest": 0}, "lowest_empty_orbital": {"eV": 0.75, "percent_on_the_guest": 0}}, "+1": {"no_atom_moved_in_this_functional": true, "nearest_atoms_Å": {"O": [1.99, 1.99, 2.0, 2.0]}, "largest_move_of_a_host_atom_Å": 1.24, "the_cell's_moment_μB": 1, "moment_on_the_guest_μB": 0.01, "highest_filled_orbital": {"eV": -0.15, "percent_on_the_guest": 1}, "lowest_empty_orbital": {"eV": 0.48, "percent_on_the_guest": 2}}}}, "HSE06": {"moments_and_shares": "Hirshfeld's and Voronoi's, in our DFT code", "by_charge": {"+2": {"nearest_atoms_Å": {"O": [1.97, 1.98, 2.06, 2.1]}, "largest_move_of_a_host_atom_Å": 0.88, "the_cell's_moment_μB": 0, "highest_filled_orbital": {"eV": -0.34, "percent_on_the_guest": 1}, "lowest_empty_orbital": {"eV": 1.16, "percent_on_the_guest": 1}}, "+1": {"nearest_atoms_Å": {"O": [1.99, 1.99, 1.99, 2.0]}, "largest_move_of_a_host_atom_Å": 1.27, "the_cell's_moment_μB": 1, "moment_on_the_guest_μB": 0.06, "highest_filled_orbital": {"eV": -0.14, "percent_on_the_guest": 2}, "lowest_empty_orbital": {"eV": 0.85, "percent_on_the_guest": 5}}, "0": {"nearest_atoms_Å": {"O": [2.0, 2.0, 2.01, 2.01]}, "largest_move_of_a_host_atom_Å": 1.39, "the_cell's_moment_μB": 0, "highest_filled_orbital": {"eV": 0.09, "percent_on_the_guest": 5}, "lowest_empty_orbital": {"eV": 1.14, "percent_on_the_guest": 1}}}}, "DD-RSH-CAM": {"moments_and_shares": "Hirshfeld's and Voronoi's, in our DFT code", "by_charge": {"+2": {"nearest_atoms_Å": {"O": [1.96, 1.98, 2.06, 2.1]}, "largest_move_of_a_host_atom_Å": 0.91, "the_cell's_moment_μB": 0, "highest_filled_orbital": {"eV": -0.33, "percent_on_the_guest": 1}, "lowest_empty_orbital": {"eV": 1.4, "percent_on_the_guest": 1}}, "+1": {"nearest_atoms_Å": {"O": [1.98, 1.98, 1.99, 1.99]}, "largest_move_of_a_host_atom_Å": 1.29, "the_cell's_moment_μB": 1, "moment_on_the_guest_μB": 0.05, "highest_filled_orbital": {"eV": -0.12, "percent_on_the_guest": 2}, "lowest_empty_orbital": {"eV": 1.06, "percent_on_the_guest": 5}}, "0": {"nearest_atoms_Å": {"O": [1.99, 1.99, 2.0, 2.0]}, "largest_move_of_a_host_atom_Å": 1.41, "the_cell's_moment_μB": 0, "highest_filled_orbital": {"eV": 0.09, "percent_on_the_guest": 5}, "lowest_empty_orbital": {"eV": 1.38, "percent_on_the_guest": 1}}}}}, "structure": {"host": {"relaxed_in": "r²SCAN+rVV10", "relaxed_by": "our DFT code", "origin_choice": 2, "cell": {"a": 3.795, "c": 4.767}, "sites": [["Sn", "2c", 0.25, 0.25, 0.2403], ["O", "2a", 0.75, 0.25, 0]], "starting_structure": "a measured one from the Crystallography Open Database"}, "defect_in_r²SCAN+rVV10": {"supercell_vectors_Å": [[7.589, -3.795, 4.767], [3.795, 7.589, -4.767], [-3.795, 7.589, 4.767]], "the_16_nearest_atoms_from_the_guest_by_charge_Å": {"+2": [["O", 1.92, 0.06, -0.43], ["O", -0.04, -1.94, -0.42], ["O", -1.89, 0.07, -0.83], ["O", -0.08, 1.91, -0.87], ["Sn", -0.56, 0.57, -2.59], ["Sn", 2.0, -1.99, 0.49], ["Sn", -0.1, 0.1, 2.89], ["Sn", -2.15, -1.93, 0.41], ["Sn", 1.91, 2.17, 0.42], ["Sn", -2.09, 2.12, 0.39], ["Sn", 3.51, 0.14, -1.88], ["Sn", -0.08, -3.56, -1.85], ["O", 3.73, -1.84, -0.84], ["O", 1.89, -3.73, -0.81], ["O", 3.65, 2.1, -0.79], ["O", -2.08, -3.66, -0.83]], "+1": [["O", -1.98, 0.02, 0.14], ["O", 0.0, -1.99, 0.16], ["O", 2.0, 0.0, 0.06], ["O", 0.01, 2.0, 0.09], ["Sn", -0.05, -0.02, -2.7], ["Sn", 2.03, 2.01, 1.01], ["Sn", -2.02, -2.0, 1.08], ["Sn", -2.0, 2.05, 1.05], ["Sn", 2.05, -2.0, 1.06], ["Sn", 0.0, 0.02, 3.29], ["Sn", 0.01, -3.61, -1.31], ["Sn", -3.63, 0.02, -1.31], ["Sn", 0.05, 3.68, -1.33], ["Sn", 3.68, 0.02, -1.35], ["O", 1.95, -3.76, -0.27], ["O", -3.77, -1.91, -0.27]]}}}, "notes": {"on all the methods": ["Charges from +2 to 0 were calculated, in a supercell of 48 atoms whose images lie 9.7 Å apart. There, at one mean-value k-point, away from Γ, VASP relaxed 46 defect structures with PBEsol, and then, with r²SCAN+rVV10, the best at each charge that the defect held. A relaxation stops, often at its first step in the second functional, once it is predicted to gain under 4 meV more in the first or 8 meV in the second (16 after its first step), and that gain is counted. One that runs out of steps may have up to 50 meV left. The size correction (after Kumagai and Oba) uses a static permittivity of 13 to 22 by axis. That permittivity may not be converged. Of the structures in PBEsol, 36 began from random places, at charges of +2, +1 and 0. Where PBEsol left other forms near the best there, the lowest few were relaxed in r²SCAN+rVV10 too. Last, two in PBEsol began from the best structure of a nearby charge. That stage found no clearly lower state that is counted.", "Only its likeliest places and some random ones were calculated, so a lower one may have been missed.", "A guest that takes a host atom's site, and leaves that atom between the others, can count as this defect too, but the search often misses such forms. The values aren't compared with those of the two as separate defects, which may cost less.", "Only the nearest neighbours are listed, so longer bonds may be left out.", "Every value leaves out spin–orbit coupling.", "The host was relaxed with its symmetry kept. On a coarser k-mesh that both codes took, VASP's gap with the supercell's PAW files differs from our DFT code's in HSE06 by +0.017 eV (+6.2%), and in DD-RSH-CAM by +0.030 eV (+8.4%).", "DD-RSH-CAM's share of exact exchange comes from the electronic permittivity in r²SCAN, and wasn't made self-consistent. Fitted to the screening in the random-phase approximation on r²SCAN's bands, its inverse range is 1.30 Å⁻¹.", "The search can still miss a lower structure. In 91 settled defects of a random sample, twelve further random starting structures at each charge that they held lowered the least energy at some Fermi level by over 0.1 eV in 11, in r²SCAN's first supercell. The median of those falls was 0.4 eV (17% of the gap), and the largest 1.9 eV. Counting unstable charges too, 27 of 424 states fell by over 0.1 eV. This record's values include no such further random structures.", "To scale any error here, 0.1 eV is 37% of this crystal's gap in HSE06. The tests and other runs of ours that the methods' notes cite mostly used earlier builds of the programs."], "on r²SCAN+rVV10": ["Aligned by the mean electrostatic potential, HSE06's valence-band top lies 0.16 eV below r²SCAN+rVV10's, and its conduction-band bottom 0.08 eV above r²SCAN+rVV10's, whose gap is 0.03 eV with the supercell's settings. Since its bands meet or nearly do, r²SCAN+rVV10's edges needn't be the same states as HSE06's, so whatever rests on them is rough. Unless it is said below, a deep level stays put while those edges move, so its depth changes by that edge's shift.", "With r²SCAN+rVV10, VASP also relaxed the states that are stable or nearly so in a larger supercell, of 100 atoms whose images lie 12.3 Å apart, and corrected them likewise. That changed their energies by −0.02 eV at +2, +0.06 eV at +1 and +0.01 eV at 0. In that cell they and the perfect crystal were last relaxed with four k-points in place of one, which by itself changed their energies by up to 0.02 eV. The results include those changes, while the structures are the first cell's. Any other charge takes the change of the nearest one that was repeated. Counting from the valence-band top, the first cell alone gave (+2/+1) at 0.06 eV; (+1/0) not settled.", "The level (+1/0) isn't given: a further electron may well be held like the one before it, but this method can't show how deeply. It isn't known whether the defect can turn negative.", "At a charge of +2, it has 4 O at 1.97 to 2.10 Å, and one Sn atom has moved 0.9 Å away from it. At a charge of +1, with one unpaired electron and 47% of the atoms' spin on one Sn, it has 4 O at 1.99 Å, and one Sn atom has moved 1.2 Å away from it.", "These energies put the crystal 40 meV per atom above its competing phases of other formulas, so it is taken as level with them, which narrows the chemical potentials' range or fixes them. From its element at 0 K, whatever else that would form, it costs 3.13 eV less.", "That near the valence-band top, and at so high a charge, (+2/+1) may not lie in the gap at all, given the error of the correction for the cell's size. No sure result came of the search for a distortion that traps an electron at a charge of +2, so a lower state at a charge of +1 may have been missed.", "These further numbers aren't settled. By r²SCAN+rVV10's own states, at +2, +1 and 0, (+1/0) lies 0.06 eV inside the conduction band.", "These numbers aren't settled, and are only for information. With the Fermi level at the valence-band top, the formation energy came out at 4.11 eV or less at a charge of 0. A bound isn't a run's energy, but that of the next charge with a weakly bound carrier added.", "O₂ is taken as no richer than at 1000 K and 1 bar, and all else is at 0 K.", "The level (+2/+1) lies inside r²SCAN's own valence band, and would leave the gap if it moved with that edge to HSE06's.", "The chemical potentials rest on energies at 0 K in r²SCAN+rVV10, by our DFT code, of the elements, the host and any competing phases, each relaxed within its symmetry and searched for lower magnetic states in small cells. Those phases were picked from lists of known and predicted crystals by earlier calculations and learned potentials' estimates, so one may have been missed. Unmeasured cells that seem to be only the host with a little of the guest weren't counted.", "The potentials depend on a compound of which our lists have no measured structure. If it isn't really so stable, the defect would usually cost less.", "Between the charges +2 and +1 this Mg's Bader charge changes by only 0.01 e, so the carriers that make that difference probably lie mostly on the host's atoms."], "on HSE06": ["Our DFT code then relaxed the perfect cell and three of the defect's structures in HSE06, on the same lattice but without dispersion forces. The perfect cell's atoms moved by up to 0.01 Å, which gained 0.05 eV, and the defect's structures were given the same moves beforehand. The valence-band top and the gap of 0.33 eV are HSE06's by our DFT code for the crystal's own cell, whose atoms were relaxed likewise, but on a k-mesh and with its symmetry kept. That widened the gap by 0.06 eV.", "A carrier that is widely spread in r²SCAN isn't shown to be localised in the hybrid. Such an electron's level is less sure.", "At each structure's end our DFT code searched for a lower electronic state, with the net spin free. The atoms were held in that search, so it can miss a state that is lower only once they have moved. For the states that count it found none more than 0.03 eV lower.", "With r²SCAN+rVV10, VASP also relaxed the states that are stable or nearly so in a larger supercell, of 100 atoms whose images lie 12.3 Å apart, and corrected them likewise. That changed their energies by −0.02 eV at +2, +0.06 eV at +1 and +0.01 eV at 0. In that cell they and the perfect crystal were last relaxed with four k-points in place of one, which by itself changed their energies by up to 0.02 eV. HSE06 wasn't run in that cell, and its energies at those charges are given the same changes. Any other charge takes the change of the nearest one that was repeated.", "As the Fermi level rises through the gap, the defect's charge goes from +2 to +1, then 0. (+2/+1) lies 0.23 eV above the valence-band top and 0.10 eV below the conduction-band bottom. (+1/0) lies 0.31 eV above the valence-band top and 0.03 eV below the conduction-band bottom. No negative state was found to be stable in the gap.", "Counting from the valence-band top, the study from r²SCAN+rVV10's energies, in HSE06's gap of 0.27 eV on r²SCAN's structure, has (+2/+1) at 0.14 eV; (+1/0) not settled.", "At a charge of +2, it has 4 O at 1.97 to 2.10 Å, and one Sn atom has moved 0.9 Å away from it. At a charge of +1, with one unpaired electron and 40% of the atoms' spin on one Sn, it has 4 O at 1.99 Å, and one Sn atom has moved 1.3 Å away from it. At a charge of 0, it has 4 O at 2.01 Å, and one Sn atom has moved 1.4 Å away from it.", "The defect's own relaxation in HSE06 gained 0.01 eV at +2, 0.01 eV at +1 and 0.02 eV at 0.", "No run was made at a negative charge, since the search stops where PBEsol shows no level of the defect's own for more electrons, so such a state isn't ruled out. That near the valence-band top, and at so high a charge, (+2/+1) may not lie in the gap at all, given the error of the correction for the cell's size. No sure result came of the search for a distortion that traps an electron at a charge of +2, so a lower state at a charge of +1 may have been missed.", "The charge +1 is stable by only 0.04 eV, which is within this method's error, so it may not be stable at all."], "on DD-RSH-CAM": ["Our DFT code then relaxed the perfect cell and three of the defect's structures in DD-RSH-CAM, on the same lattice but without dispersion forces. The perfect cell's atoms moved by up to 0.03 Å, which gained 0.26 eV, and the defect's structures were given the same moves beforehand. The valence-band top and the gap of 0.56 eV are DD-RSH-CAM's by our DFT code for the crystal's own cell, whose atoms were relaxed likewise, but on a k-mesh and with its symmetry kept. That widened the gap by 0.20 eV. DD-RSH-CAM's share of exact exchange falls from 100% at short range to 13% at long range, which is the inverse of the crystal's electronic permittivity, and is half way between at 0.4 Å.", "A carrier that is widely spread in r²SCAN isn't shown to be localised in the hybrid. Such an electron's level is less sure.", "At each structure's end our DFT code searched for a lower electronic state, with the net spin free. The atoms were held in that search, so it can miss a state that is lower only once they have moved. For the states that count it found none more than 0.03 eV lower.", "With r²SCAN+rVV10, VASP also relaxed the states that are stable or nearly so in a larger supercell, of 100 atoms whose images lie 12.3 Å apart, and corrected them likewise. That changed their energies by −0.02 eV at +2, +0.06 eV at +1 and +0.01 eV at 0. In that cell they and the perfect crystal were last relaxed with four k-points in place of one, which by itself changed their energies by up to 0.02 eV. DD-RSH-CAM wasn't run in that cell, and its energies at those charges are given the same changes. Any other charge takes the change of the nearest one that was repeated.", "As the Fermi level rises through the gap, the defect's charge goes from +2 to +1, then 0. (+2/+1) lies 0.28 eV above the valence-band top and 0.28 eV below the conduction-band bottom. (+1/0) lies 0.42 eV above the valence-band top and 0.14 eV below the conduction-band bottom. No negative state was found to be stable in the gap.", "Counting from the valence-band top, the study from r²SCAN+rVV10's energies, in HSE06's gap of 0.3 eV, has (+2/+1) at 0.14 eV; (+1/0) not settled. That puts (+2/+1) 0.14 eV below HSE06's conduction-band bottom.", "At a charge of +2, it has 4 O at 1.96 to 2.10 Å, and one Sn atom has moved 0.9 Å away from it. At a charge of +1, with one unpaired electron and 39% of the atoms' spin on one Sn, it has 4 O at 1.99 Å, and one Sn atom has moved 1.3 Å away from it. At a charge of 0, it has 4 O at 2.00 Å, and one Sn atom has moved 1.4 Å away from it.", "The defect's own relaxation in DD-RSH-CAM gained 0.02 eV at +2, 0.03 eV at +1 and 0.05 eV at 0.", "At a charge of +1 the defect can capture a hole from the valence-band top, which frees 0.28 eV. Its luminescence isn't settled, since with the atoms held the charge of +2 didn't stay on the defect, so these numbers are only for information. The atoms then move, by 13.1 amu^½ Å in mass-weighted distance, and give 0.32 eV to phonons, which is more than that, so it gives off no light. Any error in DD-RSH-CAM's gap passes into these energies. So this capture's relaxation probably includes a step from one well to another, which one pair of parabolas doesn't describe, and no phonon energy, Huang–Rhys factor, barrier or width is given.", "No run was made at a negative charge, since the search stops where PBEsol shows no level of the defect's own for more electrons, so such a state isn't ruled out. That near the valence-band top, and at so high a charge, (+2/+1) may not lie in the gap at all, given the error of the correction for the cell's size. No sure result came of the search for a distortion that traps an electron at a charge of +2, so a lower state at a charge of +1 may have been missed.", "The charge +1 is stable by only 0.07 eV, which is within this method's error, so it may not be stable at all. In our tests on oxides of Zn, Cd or main-group metals, DD-RSH-CAM's gap was usually wider than the measured one, in nine of them by 0.7 eV on average. So this gap may be too wide, and levels may lie nearer one edge or both than is given."]}, "run_times": ["HSE06 single point, with a search for lower states, in our DFT code (48 atoms): 15 s on one H200.", "HSE06 relaxation, with a search for lower states, in our DFT code (48 atoms): 11 s on one H100.", "HSE06 band edges of the host in our DFT code (4 atoms): 5 s on 16 vCPUs (AMD EPYC).", "HSE06 relaxation of the host's own cell in our DFT code (4 atoms): 30 s on 8 vCPUs (Intel Xeon).", "HSE06 band edges of the host in our DFT code (4 atoms): 15 s on 8 vCPUs (AMD EPYC).", "HSE06 relaxation, with a search for lower states, in our DFT code, 3 runs (49 atoms): 528 to 642 s each on 8 vCPUs (Intel Xeon).", "DD-RSH-CAM single point, with a search for lower states, in our DFT code (48 atoms): 27 s on one H200.", "DD-RSH-CAM relaxation, with a search for lower states, in our DFT code (48 atoms): 12 s on one H200.", "DD-RSH-CAM band edges of the host in our DFT code (4 atoms): 12 s on 16 vCPUs (AMD EPYC).", "DD-RSH-CAM relaxation of the host's own cell in our DFT code (4 atoms): 20 s on 8 vCPUs (AMD EPYC).", "DD-RSH-CAM band edges of the host in our DFT code (4 atoms): 45 s on 8 vCPUs (Intel Xeon).", "DD-RSH-CAM relaxation, with a search for lower states, in our DFT code, 4 runs (49 atoms): 372 to 867 s each on 8 vCPUs (AMD EPYC, Intel Xeon).", "DD-RSH-CAM single point, with a search for lower states, in our DFT code (49 atoms): 246 s on 8 vCPUs (Intel Xeon).", "HSE06 single point of a reference in our DFT code (2 atoms): 24 s on 8 vCPUs (AMD EPYC).", "r²SCAN+rVV10 single point, with a search for lower states, in our DFT code, 3 runs (48 to 49 atoms): 29 to 119 s each on 8 vCPUs (AMD EPYC, Intel Xeon).", "r²SCAN+rVV10 single point of a reference in our DFT code (2 atoms): 5 s on 8 vCPUs (AMD EPYC)."]}